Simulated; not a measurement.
{"series": "Knocking atoms off Si(111), with one H on each top Si atom, then modified (added HF: 4 in the cell, or 3.5 per nm²), along the normal", "what_changes": "the kicked atoms", "about": "These values are gathered from the members' own records, and the series may have further members that aren't given here. A pair of members is compared in the methods that have both. The methods disagree on it if two put it in opposite orders, each by more than any stated margin, and it's otherwise too close to tell if one is within that margin. Signs are counted likewise. A percentage is null where the mean size is within the margin. Agreement between methods doesn't show that they're right.", "quantities": [{"quantity": "the least kick that takes it off, in eV", "methods_and_checks": ["Molecular dynamics in r²SCAN in VASP, on few k-points, with each threshold found to within 3%. Where surfaces are compared, each has one site, chosen for its few bonds to the host, and beside a foreign atom if any is. It needn't be the easiest site. A group's atoms all get the same velocity, and the threshold for a recoil of just one of them could be quite different. A sample was searched again in other functionals. Three thresholds in r²SCAN were checked against electron-beam damage. A threshold's largest part is the energy to free an atom, which was checked by 24 elements' cohesive energies, without zero-point or spin–orbit terms. In r²SCAN those are a mean of 0.36 eV (6%) off, and the differences between elements 0.51 eV (25%), of which 94% have the right sign. The three thresholds meet the marks that were set beforehand, but those differences miss theirs, of 20%, so a comparison between elemental solids is rough."], "members": [{"member": "F from atom 75, with 1 bond to Si", "note": "F₃Si leaves. Its own record lists doubts.", "r²SCAN": 4.54}, {"member": "H from atom 78, with 1 bond to Si", "r²SCAN": 4.39}, {"member": "SiF₃ from atom 58, with 1 bond to Si", "r²SCAN": 4.48}, {"member": "SiH₂F from atom 49, with 1 bond to Si", "r²SCAN": 4.61}]}, {"quantity": "the frozen removal energy, in eV", "methods_and_checks": ["In VASP, on few k-points. The energy to take the kicked atoms far away with every atom frozen, theirs and the slab's, as single points on the r²SCAN structure. The slab and the free atoms are each neutral, and each the lowest that a few starting spins led to. The other methods start from r²SCAN's electronic states, and only rVV10 has long-range dispersion. Nothing relaxes, so it's more than a desorption energy. It can't be measured."], "members": [{"member": "F from atom 75, with 1 bond to Si", "note": "Its own record lists doubts.", "r²SCAN": 6.76, "r²SCAN+rVV10": 6.8, "PBEsol": 7.06, "RPBE": 6.43, "HSE06": 6.62}, {"member": "H from atom 78, with 1 bond to Si", "r²SCAN": 3.86, "r²SCAN+rVV10": 3.87, "PBEsol": 3.86, "RPBE": 3.71, "HSE06": 3.84}, {"member": "SiF₃ from atom 58, with 1 bond to Si", "r²SCAN": 3.17, "r²SCAN+rVV10": 3.36, "PBEsol": 3.24, "RPBE": 2.78, "HSE06": 3.15}, {"member": "SiH₂F from atom 49, with 1 bond to Si", "r²SCAN": 2.99, "r²SCAN+rVV10": 3.15, "PBEsol": 3.12, "RPBE": 2.69, "HSE06": 3.0}], "agreement": {"margin": 0.1, "all methods": {"on_each_member's_sign": {"agree": 4, "disagree": 0}, "on_each_pair's_order": {"agree": 5, "disagree": 0, "too_close_to_tell": 1}}, "r²SCAN+rVV10 against r²SCAN": {"on_each_member's_sign": {"agree": 4, "disagree": 0}, "on_each_pair's_order": {"agree": 6, "disagree": 0}, "mean_difference": 0.1, "mean_absolute_difference_as_percent_of_the_mean_size": 2.4, "mean_absolute_difference_in_changes_between_members_as_percent_of_their_mean_size": 5.5}, "PBEsol against r²SCAN": {"on_each_member's_sign": {"agree": 4, "disagree": 0}, "on_each_pair's_order": {"agree": 6, "disagree": 0}, "mean_difference": 0.125, "mean_absolute_difference_as_percent_of_the_mean_size": 3.0, "mean_absolute_difference_in_changes_between_members_as_percent_of_their_mean_size": 8.0}, "RPBE against r²SCAN": {"on_each_member's_sign": {"agree": 4, "disagree": 0}, "on_each_pair's_order": {"agree": 5, "disagree": 0, "too_close_to_tell": 1}, "mean_difference": -0.293, "mean_absolute_difference_as_percent_of_the_mean_size": 7.0, "mean_absolute_difference_in_changes_between_members_as_percent_of_their_mean_size": 6.3}, "HSE06 against r²SCAN": {"on_each_member's_sign": {"agree": 4, "disagree": 0}, "on_each_pair's_order": {"agree": 6, "disagree": 0}, "mean_difference": -0.0425, "mean_absolute_difference_as_percent_of_the_mean_size": 1.1, "mean_absolute_difference_in_changes_between_members_as_percent_of_their_mean_size": 3.7}}}]}